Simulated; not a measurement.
{"formula": "FeCo3", "space_group": "Fm-3m", "property": "surface energy and work function", "of": {"face": "(1 1 0)", "termination": "FeCo3, with FeCo3 at 1.99 Å beneath it as cut"}, "method": {"name": "r²SCAN on a slab", "program": "dft", "known_error": "In our r²SCAN tests on four faces of Fe and Ni, work functions were 0.25 to 1.0 eV too low, and Fe's mean surface energy matched measurement; other magnets' are untested."}, "notes": ["The slab was started in the crystal's magnetic order, and no other was tried at the face.", "The surface stress is rough: in our test on one face of a metal, it went from 0.8 to 1.9 N/m with the mesh and the thickness.", "The moments are sizes, for each element's outermost atoms, however deep those lie. Each is within a sphere whose radius is about 0.4 of its atom's shortest bond, so a change in that bond at the face changes the value by that alone.", "The cut breaks 35.6 Co–Co (2.44 to 2.82 Å) and 35.6 Fe–Co (2.44 to 2.82 Å) bonds per nm², for the two new faces together.", "The slab is bare and stoichiometric. A learned potential (PET-OMat) chose its cut and starting positions, from which r²SCAN relaxed it. A reconstruction may have been missed, and no other thickness was tried.", "The remaining notes are on the crystal's structure and ground state.", "r²SCAN puts the magnetic metals Cr, Fe and Co too low in energy beside many of their compounds, so one that has been made can seem unstable, most of all where that element is among its competing phases.", "r²SCAN can give a metal moments that are too large, or that the real one lacks, and can choose the wrong order."], "structure": {"cell": {"a": 5.634}, "sites": [["Fe", "4a", 0, 0, 0], ["Co", "4b", 0.5, 0.5, 0.5], ["Co", "8c", 0.25, 0.25, 0.25]], "relaxed_in": "r²SCAN", "starting_structure": "an ordered model of a disordered alloy, made by putting other elements into a structure from the Materials Project or the Crystallography Open Database and relaxing it with the learned potential PET-OMat", "slab": {"atoms": 24, "thickness_A": 12.0, "surface_cell": {"a": 3.98, "b": 5.63, "gamma": 90.0}}}, "values": {"surface_energy_J_per_m2": 2.45, "work_function_eV": 4.84, "tensile_surface_stress_averaged_over_directions_N_per_m": 2.5, "outer_atoms_move_out_from_slab_middle_A": {"Fe": 0.04, "Co": -0.05}, "moment_within_spheres_of_topmost_atoms_μB": {"Fe": 3.15, "Co": 2.03}, "their_moment_within_spheres_in_the_crystal_μB": {"Fe": 2.94, "Co": 2.03}}, "ground_state": {"method": "r²SCAN", "program": "dft", "energy_above_hull_meV_per_atom": 29, "magnetic_order": "ferromagnetic"}, "run_times": {"this_property": ["The learned potential PET-OMat, first guess at the structure, which DFT may not use (4 atoms): 7 s on 4 vCPUs (Intel Xeon).", "The learned potential PET-OMat, screening and relaxations of candidate slabs, 3 runs (at most 96 atoms): from 23 s (1 face) to 46 s (7 faces) on 16 vCPUs, summing to 99 s.", "r²SCAN relaxation in a fixed cell, 4 runs (spin-polarised, cell with vacuum): from 33 s (16 atoms, 100 k-points, 5 steps) to 1.8 min (32 atoms, 60 k-points, 5 steps) on 16 vCPUs (AMD EPYC), summing to 3.9 min.", "r²SCAN single point, 5 runs (spin-polarised): from 26 s (16 atoms, 196 k-points, cell with vacuum) to 96 s (32 atoms, 112 k-points, cell with vacuum) on 16 vCPUs (AMD EPYC), summing to 4.9 min.", "r²SCAN single point, 3 runs (4 atoms, spin-polarised): from 43 s (3,920 k-points) to 86 s (4,620 k-points) on 4 vCPUs (AMD EPYC), summing to 3.0 min.", "Together these used 3.0 vCPU-hours.", "These runs were for 4 cuts of its faces together."]}}